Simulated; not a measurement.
{"formula": "Ba2AlGe3", "space_group": "Pmm2", "property": "optical response and colour of a metal", "method": {"name": "r²SCAN", "program": "dft", "known_error": "In our tests on 21 metals, its reflectance near 633 nm missed the measured one by 4 percentage points in the median, but by 19 to 28 in copper, TiN and AuAl₂, and in an earlier test by 38 in VN."}, "notes": ["The spectrum is that of independent particles, without local fields or spin–orbit coupling. The free electrons' damping isn't calculated, but taken as 0.1 eV. The transitions between bands are smeared by 0.1 eV, and their lifetimes, which would smooth peaks and dips, are left out.", "A reflectance is a flat surface's at normal incidence, and the colour is that of its mirror reflection in daylight. They and ε are means over polarisations. The film is free-standing and has that mean ε, and the sunlight is AM1.5G. The sphere is far smaller than the wavelength, and a value for a range is a mean over photon energy. The dip is the lowest clear local minimum from 390 to 750 nm, and its place is only rough.", "The lowest plasmon is taken as the first energy at which ε₁ rises through zero with an ε₂ under 2, or under 5 if that zero is sharp. The strongest peak of energy loss can lie far higher. Over 8 eV ε₁ often grazes zero, so the plasmon can be many eV wide, and another zero could have counted. Its energy hasn't been tested against measurement."], "structure": {"cell": {"a": 4.428, "b": 5.082, "c": 7.505}, "sites": [["Ba", "1a", 0, 0, 0], ["Ba", "1c", 0.5, 0, 0.4749], ["Al", "1b", 0, 0.5, 0.6565], ["Ge", "1b", 0, 0.5, 0.3211], ["Ge", "1d", 0.5, 0.5, 0.1536], ["Ge", "1d", 0.5, 0.5, 0.8158]], "relaxed_in": "r²SCAN", "starting_structure": "a calculated one from the Alexandria database"}, "values": {"unscreened_plasma_energy_of_free_electrons_eV": 3.72, "least_unscreened_plasma_energy_over_polarisations_eV": 2.14, "polarisation_of_plasmon_and_onset": "along a", "lowest_plasmon_eV": 11.42, "interband_onset_eV": null, "reflectance_percent": {"450 nm": 40, "550 nm": 41, "633 nm": 35, "650 nm": 34}, "permittivity_at_633_nm": {"ε1": 6.9, "ε2": 9.8}, "dip_in_reflectance": {"wavelength_nm": 700, "reflectance_percent": 31}, "interband_ε2": {"0.5 eV": 42, "0.75 eV": 35, "1 eV": 15, "1.25 eV": 13, "1.5 eV": 8.4, "2 eV": 10, "3 eV": 10, "5 eV": 6.9}, "colour_CIELAB": {"L*": 70, "a*": -5, "b*": 0, "C*": 5}, "sunlight_absorbed_by_an_opaque_piece_percent": 52, "daylight_through_a_10_nm_film_percent": 32, "width_of_hyperbolic_range_eV": 0.0, "absorption_of_a_small_sphere_in_water_um2_per_um3": {"400 to 700 nm": 15, "700 to 1350 nm": 12}, "mean_interband_ε2_from_800_to_2500_nm": 22}, "ground_state": {"method": "r²SCAN", "program": "dft", "energy_above_hull_meV_per_atom": 66, "magnetic_order": "none"}, "notes_on_the_results": {"notes": ["The free electrons' plasma energy is 3.72 eV (4.6 along a, 2.1 along b and 3.9 along c). The plasmon is given for light polarised along a, where the crystal conducts best. That polarisation's ε₁ first rises through zero at 1.62 eV, but with an ε₂ of 7.7 that is too damped to count as a plasmon. The lowest zero that is sharp, or has little loss, is the plasmon at 11.42 eV.", "Up to 8 eV, the mean ε₂ of the transitions between bands has local peaks of 45 at 0.6 eV and 15 at 2.3 eV. For light polarised along a, the ε₂ of the transitions between bands is already over 1 at 0.3 eV, the lowest energy that is looked at, so no onset is given. A clear window, in which it stays under 1 just above the plasmon, is looked for only where the plasmon lies under 5 eV.", "At 633 nm, by axis, ε is 6.8 + 13i along a, 3.5 + 5.4i along b and 10 + 11i along c. Depending on the polarisation, it reflects 41% along a, 25% along b and 39% along c, a contrast of 16 points.", "Between 0.5 and 5 eV, a small sphere of it in water absorbs with its most prominent peak at 1.56 eV, where its cross-section for each volume is 19 μm² per μm³ and ε is −0.99 + 6.1i for the polarisation that absorbs most. By 5 eV that cross-section has risen further, to 73. The sphere's plasmon needs ε₁ near −3.5 and a small ε₂.", "From 2.56 eV to 5.60 eV, ε₁ is negative for one polarisation and positive for another, and that is the widest of several such stretches. But to count as hyperbolic it has to be larger in size than ε₂ in both, and no such range is 0.05 eV wide. Within that stretch it comes nearest at 4.20 eV, where ε is −4.2 + 9.0i along a, 6.0 + 7.7i along b and −5.4 + 8.9i along c."]}, "run_times": {"this_property": ["r²SCAN single point with independent-particle optics (6 atoms, 336 k-points, 168-point k-mesh for the optics, 91 bands, k·p interpolation between the k-points): 72 s on 4 vCPUs (AMD EPYC)."]}}